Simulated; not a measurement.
{"material": "AlN with Zn on 8.33% of the cation sites and Ti on 8.33% of the cation sites, stress-free", "series": ["AlN with 4 X on cation sites and 4 Ti on cation sites, in a cell of 48 formula units, stress-free: the element X changes", "AlN with n Zn on cation sites and n Ti on cation sites, in a cell of 48 formula units, stress-free: the number n changes", "Wurtzites with 4 Zn on cation sites and 4 Ti on cation sites, in a cell of 48 formula units, stress-free: the host changes", "AlN with 4 Zn on cation sites and 4 X on cation sites, in a cell of 48 formula units, stress-free: the element X changes"], "method": "Plane-wave PAW DFT in our DFT code, with static nuclei, in a neutral periodic cell of 48 formula units, Al40Zn4Ti4N48. Structures were searched with the learned potential PET-MAD, which also proposed the steps, and relaxed on r²SCAN+rVV10's forces at the k-point (¼, ¼, ¼). Values in r²SCAN, PBEsol and LDA are each relaxed again in that functional, on its own lattice, and HSE06's are single points on the r²SCAN+rVV10 structures. Energies, gaps and charges are taken on four k-points that include Γ, after a search for lower electronic states, which also tries spin in the main method, and in the others if the gap is narrow. A gap is between the last filled and the first empty level there, a defect's included. The smooth cutoff is centred at 570 eV, or 510 eV in HSE06. The cell's size and c/a are free, and it keeps its hexagonal shape. The cations are in one fixed quasi-random arrangement. Coordinations are Hoppe's effective ones, with their weighted bond lengths. The dopants' and vacancies' sites aren't searched again in the reversed state, so it can differ in energy. Uniform reversal is a climbing elastic band on which the columns of atoms along c are held in step. The atoms are otherwise free. A barrier is its top over the starting state. That top wasn't tested for a second unstable direction, so a lower way may lie beside it. The polarisation is half the charge that a reversal moves along c, by Berry phases. Those phases, and the images' and the reversed state's energies, are at (¼, ¼, ¼). The steepest slope is the field along c at which the band's own path would run downhill throughout. Nothing is relaxed in a field, so it only estimates the intrinsic coercive field. Real films switch by nuclei and moving walls, at lower fields. The free path holds no atoms, and its barrier depends on the cell's size. It was searched with PET-MAD, on which its way between the saddles rests. The other methods have only the saddle that is highest in the main one.", "known_errors": ["The checks against measurements give mean differences, for r²SCAN+rVV10 unless another method is named. Our marks were set beforehand. A value's is in brackets, and changes between compositions or stresses have to be within 50% of their size, with 80% going the right way.", "The polarisation, against the remanent one of AlScN, AlBN, AlYN, AlGdN, GaScN and ZnMgO films: 7% off on 15 values (mark 10%); the changes are 37% off; 6 of 6 go the right way. This met our marks.", "The steepest slope of a uniform reversal's energy against its polarisation, in stress-free cells, against alloy films' coercive fields: 4.0 times as large on 9 values (mark 50%). This missed our marks. In clamped AlScN it's 6 times. Films switch by nuclei and moving walls.", "That slope's relative changes, against those of coercive fields: the changes are 39% off; 12 of 14 go the right way. This met our marks.", "Barriers have no measured values. Other dopants weren't checked, nor the effects of vacancies.", "VASP's r²SCAN+rVV10 differs by 1% on 6 barriers (of 228 meV per formula unit on average).", "In undoped crystals, on 24 barriers (of 409 meV per formula unit on average), the differences from the RPA are 3% for r²SCAN+rVV10, 4% for r²SCAN, 8% for PBEsol, 4% for LDA and 2% for HSE06.", "The free path is searched twice, the second time harder, and the lower sound one is kept. ", "Our DFT code warns that the Berry phases' mesh is coarse, but 2×2×4 k-points changed 7 polarisations by 0.2% at most.", "Another quasi-random arrangement of the dopants changed 12 uniform barriers by 4% on average, and 19 meV per formula unit at most."], "starting_state": {"r²SCAN+rVV10": {"a_A": 3.137, "c_A": 4.988, "c_over_a": 1.59, "mean_u": 0.3836, "least_and_most_buckling_of_a_column_A": [0.45, 0.63], "volume_per_cation_site_A3": 21.26, "by_element": {"Al": {"coordination": 4.0, "bond_A": 1.889, "bader_charge_e": 2.5}, "Zn": {"coordination": 4.0, "bond_A": 2.026, "bader_charge_e": 1.1}, "Ti": {"coordination": 4.0, "bond_A": 1.922, "bader_charge_e": 2.04}, "N": {"coordination": 3.9, "bond_A": 1.9, "bader_charge_e": -2.35}}}, "gap_eV": {"r²SCAN+rVV10": 2.02, "HSE06": 2.98}}, "uniform_reversal": {"by the layered hexagonal structure": {"motion": "Each buckled layer flattens, and buckles the other way.", "barrier_meV_per_formula_unit": {"r²SCAN+rVV10": 177.9, "r²SCAN": 187.5, "PBEsol": 147.1, "LDA": 144.3, "HSE06": 176.7}, "polarisation_uC_per_cm2": {"r²SCAN+rVV10": 130.5, "r²SCAN": 130.4, "PBEsol": 129.5, "LDA": 131.4}, "steepest_slope_as_a_field_there_and_back_MV_per_cm": {"r²SCAN+rVV10": [24.6, 23.6], "r²SCAN": [25.3, 24.4], "PBEsol": [20.8, 20.0], "LDA": [21.0, 20.0]}, "reversed_state's_energy_meV_per_formula_unit": {"r²SCAN+rVV10": 3.8, "r²SCAN": 3.8, "PBEsol": 3.1, "LDA": 3.1}, "r²SCAN+rVV10": {"anions'_mean_travel_against_the_cations_A": 1.159, "effective_charge_of_an_anion_over_that_travel_e": -2.99, "images": {"charge_switched_uC_per_cm2": [0.0, 8.4, 20.8, 39.3, 65.4, 99.7, 131.6, 160.3, 195.3, 221.5, 240.0, 252.6, 261.1], "energy_meV_per_formula_unit": [0.0, 14.6, 54.0, 109.4, 159.2, 177.8, 174.5, 177.0, 158.4, 109.4, 55.6, 17.5, 3.8], "largest_force_left_eV_per_A": 0.06}}, "top": {"r²SCAN+rVV10": {"a_A": 3.293, "c_A": 4.281, "c_over_a": 1.3, "mean_u": 0.4741, "least_and_most_buckling_of_a_column_A": [0.09, 0.12], "volume_per_cation_site_A3": 20.1, "by_element": {"Al": {"coordination": 4.3, "bond_A": 1.932, "bader_charge_e": 2.52}, "Zn": {"coordination": 4.3, "bond_A": 2.039, "bader_charge_e": 1.15}, "Ti": {"coordination": 4.6, "bond_A": 1.966, "bader_charge_e": 2.07}, "N": {"coordination": 4.3, "bond_A": 1.941, "bader_charge_e": -2.37}}}, "gap_eV": {"r²SCAN+rVV10": 1.6, "HSE06": 2.55}}}}, "lowest_free_path_found": {"search": "PET-MAD relaxed 10 paths, towards 1 reversed state. The one that was kept, by its r²SCAN+rVV10 top, began as the route by the layered hexagonal structure, taken by single columns. It has 20 high summits in PET-MAD, of which r²SCAN+rVV10 refined 2.", "barrier_meV_per_formula_unit": {"r²SCAN+rVV10": 81.0, "r²SCAN": 77.5, "PBEsol": 78.3, "LDA": 81.6, "HSE06": 77.1}, "r²SCAN+rVV10": {"barrier_eV_per_cell": 3.89, "barrier_over_the_lowest_uniform_one": 0.46, "columns_at_the_top": {"under a fifth of the way": 13, "on their way": 1, "over four fifths of the way": 10}}, "top": {"r²SCAN+rVV10": {"a_A": 3.149, "c_A": 5.04, "c_over_a": 1.6, "mean_u": 0.4823, "least_and_most_buckling_of_a_column_A": [-0.65, 0.64], "volume_per_cation_site_A3": 21.64, "by_element": {"Al": {"coordination": 3.9, "bond_A": 1.885, "bader_charge_e": 2.5}, "Zn": {"coordination": 3.8, "bond_A": 2.016, "bader_charge_e": 1.1}, "Ti": {"coordination": 4.0, "bond_A": 1.923, "bader_charge_e": 2.05}, "N": {"coordination": 3.9, "bond_A": 1.895, "bader_charge_e": -2.35}}}, "gap_eV": {"r²SCAN+rVV10": 1.98, "HSE06": 2.95}}}, "changes": {"from": "AlN, stress-free", "the barrier to uniform reversal by the layered hexagonal structure, in meV per formula unit": {"r²SCAN+rVV10": -48.3, "r²SCAN": -47.3, "PBEsol": -47.4, "LDA": -49.8, "HSE06": -46.9, "methods_agree_on_the_sign": "yes"}, "the barrier on the lowest free path found, in meV per formula unit": {"r²SCAN+rVV10": -14.0, "r²SCAN": -13.9, "PBEsol": -14.2, "LDA": -14.4, "HSE06": -14.9, "methods_agree_on_the_sign": "yes"}, "the polarisation that reverses by the layered hexagonal structure, in μC/cm²": {"r²SCAN+rVV10": -4.5, "r²SCAN": -4.3, "PBEsol": -4.3, "LDA": -4.6, "methods_agree_on_the_sign": "yes"}}, "r²SCAN+rVV10_structure_at_the_top_by_the_layered_hexagonal_structure": {"cell_A": [[9.879, 0.0, 0.0], [0.0, 11.408, 0.0], [0.0, 0.0, 8.563]], "fractional_positions": {"Al": "0.0017 0.9995 0.9781; 0.1673 0.2472 0.9780; 0.0015 0.1650 0.2272; 0.1660 0.4129 0.2234; 0.9979 0.9990 0.4767; 0.1646 0.2482 0.4772; 0.9999 0.1656 0.7278; 0.1623 0.4120 0.7321; 0.0016 0.5007 0.9736; 0.1654 0.7536 0.9659; 0.0016 0.6681 0.2255; 0.1677 0.9209 0.2306; 0.9990 0.5011 0.4812; 0.1636 0.7523 0.4882; 0.9988 0.6666 0.7298; 0.1655 0.9206 0.7246; 0.3317 0.0010 0.9732; 0.4979 0.2487 0.9746; 0.3332 0.1653 0.2329; 0.4976 0.4116 0.2201; 0.5026 0.2481 0.4802; 0.3328 0.1653 0.7223; 0.3326 0.4987 0.9708; 0.4995 0.7521 0.9625; 0.4987 0.9226 0.2257; 0.5026 0.7531 0.4911; 0.5023 0.9220 0.7298; 0.8343 0.2485 0.9709; 0.6644 0.1651 0.2218; 0.6684 0.9996 0.4721; 0.8321 0.2477 0.4834; 0.6667 0.1632 0.7337; 0.8354 0.4156 0.7312; 0.6649 0.4989 0.9646; 0.8365 0.7510 0.9725; 0.8340 0.9202 0.2234; 0.6670 0.4995 0.4898; 0.8354 0.7522 0.4817; 0.6708 0.6684 0.7315; 0.8328 0.9194 0.7319", "Zn": "0.3344 0.9994 0.4817; 0.5017 0.4105 0.7345; 0.3328 0.6692 0.7322; 0.6666 0.9993 0.9820", "Ti": "0.3301 0.6681 0.2189; 0.3345 0.4987 0.4871; 0.8345 0.4145 0.2230; 0.6673 0.6683 0.2225", "N": "0.0004 0.0018 0.2146; 0.1651 0.2493 0.2148; 0.9976 0.1669 0.4635; 0.1615 0.4161 0.4614; 0.9984 0.0023 0.7139; 0.1633 0.2496 0.7140; 0.9998 0.1667 0.9652; 0.1653 0.4158 0.9673; 0.0027 0.5009 0.2134; 0.1637 0.7526 0.2104; 0.9997 0.6651 0.4616; 0.1574 0.9125 0.4637; 0.9998 0.4995 0.7158; 0.1568 0.7542 0.7177; 0.0004 0.6648 0.9671; 0.1643 0.9169 0.9645; 0.3316 0.0021 0.2030; 0.4986 0.2474 0.2141; 0.3323 0.1770 0.4660; 0.5049 0.4176 0.4499; 0.3324 0.0000 0.7288; 0.5018 0.2399 0.7138; 0.3316 0.1697 0.9623; 0.4986 0.4182 0.9802; 0.3294 0.4976 0.2153; 0.5014 0.7524 0.2099; 0.3343 0.6698 0.4551; 0.5072 0.9112 0.4609; 0.3244 0.4941 0.7135; 0.5107 0.7534 0.7181; 0.3328 0.6653 0.9745; 0.4930 0.9126 0.9664; 0.6681 0.0007 0.2282; 0.8353 0.2491 0.2123; 0.6694 0.1693 0.4599; 0.8333 0.4167 0.4636; 0.6696 0.0009 0.7020; 0.8341 0.2511 0.7167; 0.6678 0.1760 0.9679; 0.8350 0.4174 0.9658; 0.6657 0.4986 0.2104; 0.8358 0.7506 0.2133; 0.6679 0.6650 0.4625; 0.8359 0.9141 0.4617; 0.6762 0.5041 0.7185; 0.8347 0.7500 0.7156; 0.6684 0.6662 0.9664; 0.8430 0.9120 0.9662"}}, "run_times": ["one route's r²SCAN+rVV10 relaxations and elastic bands in our DFT code, with starts and steps from PET-MAD (96 atoms): 612 s on 8 vCPUs (AMD EPYC).", "a search for paths with PET-MAD, and its r²SCAN+rVV10 saddles in our DFT code, 2 runs (96 atoms): 2,353 to 3,148 s each on 16 vCPUs (AMD EPYC).", "r²SCAN+rVV10 single points in our DFT code, with a search for lower electronic states and Bader charges (96 atoms): 362 s on 16 vCPUs (AMD EPYC).", "the phases, bands and saddle relaxed again in r²SCAN, in our DFT code, with steps from PET-MAD (96 atoms): 231 s on 8 vCPUs (AMD EPYC).", "r²SCAN single points in our DFT code, with a search for lower electronic states (96 atoms): 283 s on 16 vCPUs (AMD EPYC).", "the phases, bands and saddle relaxed again in PBEsol, in our DFT code, with steps from PET-MAD (96 atoms): 247 s on 8 vCPUs (AMD EPYC).", "PBEsol single points in our DFT code, with a search for lower electronic states (96 atoms): 62 s on 16 vCPUs (AMD EPYC).", "the phases, bands and saddle relaxed again in LDA, in our DFT code, with steps from PET-MAD (96 atoms): 407 s on 8 vCPUs (AMD EPYC).", "LDA single points in our DFT code, with a search for lower electronic states (96 atoms): 86 s on 16 vCPUs (Intel Xeon).", "HSE06 single points in our DFT code, with a search for lower electronic states (96 atoms): 2,041 s on 16 vCPUs (Intel Xeon).", "r²SCAN+rVV10 single points in our DFT code, with a search for lower electronic states and Berry phases (96 atoms): 184 s on 16 vCPUs (AMD EPYC).", "r²SCAN single points in our DFT code, with a search for lower electronic states and Berry phases (96 atoms): 229 s on 16 vCPUs (AMD EPYC).", "PBEsol single points in our DFT code, with a search for lower electronic states and Berry phases (96 atoms): 50 s on 16 vCPUs (AMD EPYC).", "LDA single points in our DFT code, with a search for lower electronic states and Berry phases (96 atoms): 62 s on 16 vCPUs (AMD EPYC)."]}